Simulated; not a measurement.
{"formula": "W6PCl17", "space_group": "C2", "property": "surface energy and band edges", "of": {"face": "(1 0 0)", "termination": "Cl, with 3 Cl at 2.00 Å beneath it as cut"}, "method": {"name": "r²SCAN+U+rVV10 (U = 3 eV on W) on a slab, with HSE06 for the band edges that are marked so", "program": "dft", "known_error": "Magnets with a gap are untested, and on ten faces of other crystals ionisation energies were on average 0.8 eV too low in r²SCAN and 0.4 eV off in HSE06, and up to 1.7 and 1.1 too low. No slab in those tests had a U."}, "notes": ["The slab was started in the crystal's magnetic order, and no other was tried at the face.", "Layers, chains or molecules can stay where the learned potential left them, with forces under the limit, so the outer atoms' moves are unsure.", "The moments are sizes, for each element's outermost atoms, however deep those lie. Each is within a sphere whose radius is about 0.4 of its atom's shortest bond, so a change in that bond at the face changes the value by that alone.", "The cut isn't flat, but goes round some atoms.", "The cut breaks no bond between nearest neighbours.", "In the slab's middle, the orbitals that have a U started from the crystal's own filling. Near its faces they went on from a thinner slab's, which had started from that too. The free atoms were slightly shaken. The outer ions' other fillings weren't searched, and one may lie lower.", "The slab is bare and stoichiometric. A learned potential (PET-OMat) chose its cut and starting positions, from which r²SCAN+U+rVV10 relaxed it, with its middle held. A reconstruction may have been missed.", "The values leave out spin–orbit coupling.", "The remaining notes are on the crystal's structure and ground state.", "The crystal's structure is within 0.1 Å of space group Imm2.", "The magnetic orders were compared without spin–orbit coupling, which is strong on W, and can change which is lowest.", "r²SCAN+U+rVV10 can choose the wrong magnetic order, or give one to a crystal that really has none.", "With a U, an order of the d orbitals can distort a crystal far more than it really does."], "caution": "Some of these results are doubtful; see the notes after them.", "values": {"surface_energy_J_per_m2": 0.15, "ionisation_energy_eV": 7.02, "electron_affinity_eV": 5.84, "ionisation_energy_hse06_eV": 6.85, "electron_affinity_hse06_eV": 5.35, "gap_at_face_eV": 1.18, "tensile_surface_stress_averaged_over_directions_N_per_m": 0.0, "outer_atoms_move_out_from_slab_middle_A": {"Cl": -0.01}, "moment_within_spheres_of_topmost_atoms_μB": {"W": 1.09}, "their_moment_within_spheres_in_the_crystal_μB": {"W": 1.1}}, "structure": {"cell": {"a": 17.694, "b": 9.91, "c": 7.013, "beta": 113.08}, "sites": [["W", "4c", 0.0003, 0, 0.2308], ["W", "4c", 0.0871, 0.4127, 0.088], ["W", "4c", 0.1509, 0.1382, 0.1486], ["P", "2a", 0, 0.1921, 0], ["Cl", "2a", 0, 0.816, 0], ["Cl", "2b", 0, 0.1617, 0.5], ["Cl", "2b", 0, 0.8321, 0.5], ["Cl", "4c", 0.0005, 0.5162, 0.7531], ["Cl", "4c", 0.1477, 0.9683, 0.3961], ["Cl", "4c", 0.1479, 0.9699, 0.8978], ["Cl", "4c", 0.1682, 0.3054, 0.42], ["Cl", "4c", 0.1684, 0.3078, 0.9147], ["Cl", "4c", 0.1726, 0.6023, 0.1712], ["Cl", "4c", 0.2075, 0.6198, 0.7059]], "relaxed_in": "r²SCAN+U+rVV10 (U = 3 eV on W)", "starting_structure": "a calculated one from the Materials Project", "slab": {"atoms": 144, "thickness_A": 24.4, "surface_cell": {"a": 9.91, "b": 14.03, "gamma": 90.0}}}, "ground_state": {"method": "r²SCAN+U+rVV10", "program": "dft", "energy_above_hull_meV_per_atom": 137, "magnetic_order": "antiferromagnetic"}, "notes_on_the_results": {"notes": ["Those differ slightly, which adds to the error of any difference between the runs, and can by itself fail a check.", "In HSE06 the crystal and the slab may have their open shells in different states, so its band edges are less sure.", "The remaining notes are on the crystal's structure and ground state.", "The crystal's relaxation began in space group Imm2 with 24 atoms in the primitive cell, and didn't keep that symmetry.", "The lowest calculated mixture of competing phases rests on the fitted energy of W, with which that metal's compounds are usually off by 0.1 eV for each of its atoms, and seldom by over 0.3. Alloys and other metal-rich compounds of W are left out in r²SCAN+U+rVV10, and one of them might lower the mixture.", "A U works against bonds between atoms of Mo or W, and favours moments in their place. In this crystal, atoms of Mo or W have moments, and their polyhedra share edges or faces. Not all such neighbours really bond. But if these do, their moments, their couplings and the gap may be false, and a form with shorter bonds may be more stable.", "The gap in r²SCAN+U+rVV10 may be too narrow, but a U on Mo or W can also open a gap in a crystal that is really a metal."]}, "run_times": {"this_property": ["The learned potential PET-OMat, first guess at the structure, which DFT may not use (48 atoms): 25 s on 4 vCPUs (AMD EPYC).", "The learned potential PET-OMat, screening and relaxations of candidate slabs, 7 runs: from 10 s (at most 96 atoms) to 8.7 min (at most 200 atoms, 6 faces) on 16 vCPUs (AMD EPYC), summing to 24 min.", "r²SCAN+U+rVV10 relaxation in a fixed cell, 3 runs (spin-polarised): from 1.7 min (48 atoms, 18 k-points, 6 steps) to 11 min (144 atoms, 4 k-points, cell with vacuum, 7 steps) on 16 vCPUs (AMD EPYC), summing to 17 min.", "r²SCAN+U+rVV10 single point, 7 runs (spin-polarised): from 25 s (48 atoms, 12 k-points) to 4.7 min (48 atoms, 192 k-points) on 16 vCPUs (AMD EPYC), summing to 15 min.", "r²SCAN+U+rVV10 single point, 2 runs (spin-polarised, cell with vacuum): 15 min (240 atoms, 4 k-points) and 24 min (144 atoms, 24 k-points) on 32 vCPUs (AMD EPYC).", "r²SCAN+U+rVV10 single point with band energies, 2 runs (spin-polarised): 24 s (48 atoms, 8 k-points, bands at 1 k-point) and 13 min (144 atoms, 6 k-points, bands at 14 k-points, cell with vacuum) on 16 vCPUs (AMD EPYC).", "HSE06 single point with band energies, 2 runs (48 atoms, 4 k-points, bands at 5 k-points, spin-polarised): 2.6 to 5.7 min each on 32 vCPUs.", "PBEsol+U single point, 2 runs (48 atoms, 4 k-points, spin-polarised): 25 to 29 s each on 4 vCPUs (AMD EPYC).", "PBEsol+U search for the lowest filling of the orbitals (48 atoms, 4 k-points, spin-polarised, light settings): 2.9 min on 4 vCPUs (AMD EPYC).", "HSE06 single point (96 atoms, 2 k-points, spin-polarised, cell with vacuum): 95 min on 32 vCPUs (Intel Xeon).", "r²SCAN+U+rVV10 single point (144 atoms, 4 k-points, spin-polarised, cell with vacuum): 15 min on 32 vCPUs (Intel Xeon).", "r²SCAN+U+rVV10 single point, out of memory (240 atoms, 4 k-points, spin-polarised, cell with vacuum): 81 s on 32 vCPUs (Intel Xeon).", "Together these used 104 vCPU-hours.", "These runs were for 4 cuts of its faces together."]}}